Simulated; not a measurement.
{"formula": "Cs2Na2P2Se6", "space_group": "C2/m", "property": "orbital make-up of the electronic states", "method": {"name": "r²SCAN+rVV10, with Löwdin's projections of the states", "program": "our DFT code", "known_error": "In our tests on 61 crystals, our DFT code and VASP agreed within 0.05 eV on a centre and 1 point on a share nine times in ten, but another choice of orbitals often changes a share by 10 to 60% of itself, and typically moves a centre by 0.1 eV, or by 0.3 for an early metal's d and 0.7 for a metal's p."}, "notes": ["Our DFT code projects the states on free atoms' orbitals, made orthogonal by Löwdin's method, and our own script averages over energy, so counts and shares are approximate.", "A shell's centre is the mean energy of the middle 80% of its filled states, over all its element's atoms, and its marks are the means around their 10% and 90% points. Its count includes its share of the bonds, so a formally empty shell has one too.", "Energies are from the valence-band top, and states are counted down to −17 eV. A shell may have gaps between its marks, so its centre is a mean and needn't be a level. Weight in a distant band can pull a mark far out, and the centre too.", "The shares of the highest filled and the lowest empty state are means over any states that are degenerate with them. Those within 0.3 eV can differ, since a flatter band nearby can outweigh that state.", "The empty d shell of Cs isn't projected on, so the other atoms' shares take in part of that weight.", "These states are calculated without spin–orbit coupling, which would split Cs 5p and Se 4p.", "The remaining notes are on the crystal's structure and ground state.", "The gap in r²SCAN+rVV10 is typically 20 to 30% too narrow, by our tests."], "caution": "Some of these results are doubtful; see the notes after them.", "structure": {"cell": {"a": 12.949, "b": 7.648, "c": 8.045, "beta": 98.67}, "sites": [["Cs", "4i", 0.1584, 0, 0.3628], ["Na", "4g", 0, 0.2933, 0], ["P", "4i", 0.4816, 0, 0.3559], ["Se", "4i", 0.3683, 0, 0.7404], ["Se", "8j", 0.1062, 0.2601, 0.7158]], "relaxed_in": "r²SCAN+rVV10", "starting_structure": "a calculated one from the Alexandria database"}, "values": {"filled_shells": {"Cs 5p": {"electrons_per_atom": 6.0, "centre_eV": -8.0, "lower_mark_eV": -8.2, "upper_mark_eV": -7.8}, "P 3p": {"electrons_per_atom": 3.0, "centre_eV": null, "lower_mark_eV": null, "upper_mark_eV": -3.2}, "Se 4p": {"electrons_per_atom": 4.7, "centre_eV": -1.87, "lower_mark_eV": -5.2, "upper_mark_eV": -0.6}}, "shares_within_0.3_eV_of_the_valence_band_top_percent": {"Se 4p": 98, "the rest": 1}, "shares_within_0.3_eV_of_the_conduction_band_bottom_percent": {"Se 4p": 50, "P 3p": 3, "the rest": 46}, "shares_of_the_highest_filled_state_percent": {"Se 4p": 99, "the rest": 1}, "shares_of_the_lowest_empty_state_percent": {"Se 4p": 47, "P 3p": 3, "the rest": 51}}, "ground_state": {"method": "r²SCAN+rVV10", "program": "our DFT code", "energy_above_hull_meV_per_atom": 50, "magnetic_order": "none"}, "notes_on_the_results": {"notes": ["Part of P 3p lies far down, among the s bands, which pull its lower mark down to −12.7 eV, and can pull its centre too, which comes out at −6.32 eV, so neither is given as a value.", "The highest energy at which Cs 5p holds most of the states is −7.62 eV, and the next band begins 2.15 eV above that.", "The rest of the states lies in shells that aren't named, such as most elements' outer s, or in no orbital, as between the atoms. At the conduction-band bottom it is so large that the named shells are a poor description. Most metals' empty p shells aren't projected on, so their neighbours' counts and shares take in part of that weight."]}, "run_times": {"this_property": ["Our DFT code, r²SCAN+rVV10 single point with density of states (12 atoms, 4×4×4 k-mesh, 567-point k-mesh for the density of states): 85 s on 16 vCPUs (Intel Xeon)."]}}